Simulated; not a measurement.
{"formula": "MnCo5", "space_group": "P4/mmm", "property": "Bader charges", "method": {"name": "r²SCAN, with Bader's analysis of the density", "program": "our DFT code", "known_error": "In our tests on over 100 crystals, our DFT code's and VASP's mean charges of an element differed by 0.01 e in the median, and by about 0.3 e at most, in perchlorates, where our DFT code's match a calculation with all the electrons."}, "notes": ["Sites are numbered by element in the order of the structure's list, and are given only where an element's atoms differ by 0.05 e or more.", "A Bader charge is not an oxidation state: in a salt it's usually smaller, and in an alloy it also counts how the atoms share the space.", "Our own script averages the atoms' charges, and gives any maximum of the density on a bond between two like atoms of a non-metal or metalloid to those atoms.", "Electrons between the atoms, as in an electride, count as an atom's unless the density has a maximum there.", "The remaining notes are on the crystal's structure and ground state.", "r²SCAN puts the magnetic metals Cr, Fe and Co too low in energy beside many of their compounds, so one that has been made can seem unstable, most of all where that element is among its competing phases.", "r²SCAN can give a metal moments that are too large, or that the real one lacks, and can choose the wrong order."], "caution": "The crystal's structure or ground state is in some doubt; see the notes after the results.", "structure": {"cell": {"a": 2.824, "c": 8.549}, "sites": [["Mn", "1a", 0, 0, 0], ["Co", "1d", 0.5, 0.5, 0.5], ["Co", "2g", 0, 0, 0.3367], ["Co", "2h", 0.5, 0.5, 0.1776]], "relaxed_in": "r²SCAN", "starting_structure": "a calculated one from the Alexandria database"}, "values": {"mean_charges_e": {"Mn": 0.45, "Co": -0.09}, "charges_of_unlike_sites_e": {"Co1": -0.01, "Co2": 0.0, "Co3": -0.21}, "mean_basin_volumes_Å3": {"Mn": 11.0, "Co": 11.4}}, "ground_state": {"method": "r²SCAN", "program": "our DFT code", "energy_above_hull_meV_per_atom": 6, "magnetic_order": "ferromagnetic"}, "notes_on_the_results": {"notes": ["The remaining notes are on the crystal's structure and ground state.", "The crystal's relaxation moved far from the starting structure."]}, "run_times": {"this_property": ["Our DFT code, r²SCAN single point with Bader charges (6 atoms, 1,296 k-points, spin-polarised): 84 s on 4 vCPUs (AMD EPYC)."]}}